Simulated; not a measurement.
{"formula": "CaLaPt5Ge2", "space_group": "P4/mmm", "property": "Bader charges", "method": {"name": "r²SCAN, with Bader's analysis of the density", "program": "our DFT code", "known_error": "In our tests on over 100 crystals, our DFT code's and VASP's mean charges of an element differed by 0.01 e in the median, and by about 0.3 e at most, in perchlorates, where our DFT code's match a calculation with all the electrons."}, "notes": ["Sites are numbered by element in the order of the structure's list, and are given only where an element's atoms differ by 0.05 e or more.", "A Bader charge is not an oxidation state: in a salt it's usually smaller, and in an alloy it also counts how the atoms share the space.", "Our own script averages the atoms' charges, and gives any maximum of the density on a bond between two like atoms of a non-metal or metalloid to those atoms.", "Electrons between the atoms, as in an electride, count as an atom's unless the density has a maximum there.", "The values leave out spin–orbit coupling."], "values": {"mean_charges_e": {"Ca": 1.48, "La": 1.62, "Pt": -0.72, "Ge": 0.25}, "charges_of_unlike_sites_e": {"Pt1": -0.65, "Pt2": -0.74}, "mean_basin_volumes_Å3": {"Ca": 13.3, "La": 17.3, "Pt": 21.2, "Ge": 16.1}}, "structure": {"cell": {"a": 4.287, "c": 9.173}, "sites": [["Ca", "1a", 0, 0, 0], ["La", "1b", 0, 0, 0.5], ["Pt", "1d", 0.5, 0.5, 0.5], ["Pt", "4i", 0, 0.5, 0.2674], ["Ge", "2h", 0.5, 0.5, 0.1355]], "relaxed_in": "r²SCAN", "starting_structure": "a calculated one from the Alexandria database"}, "ground_state": {"method": "r²SCAN", "program": "our DFT code", "energy_above_hull_meV_per_atom": 86, "magnetic_order": "none"}, "run_times": {"this_property": ["Our DFT code, r²SCAN single point with Bader charges (9 atoms, 512 k-points): 25 s on 4 vCPUs (AMD EPYC)."]}}